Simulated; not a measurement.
{"formula": "LaMnInSe3", "space_group": "Cmcm", "property": "band gap", "method": {"name": "HSE06, without phonons or spin–orbit coupling", "program": "dft", "known_error": "In our tests on eight chalcogenides of divalent manganese, HSE06 missed the measured gap by 0.3 eV on average, and was about 1 eV too narrow in the one oxide."}, "notes": ["Whether the gap is direct is judged in the zone of the magnetic cell, which is twice as large as the crystal's primitive cell and folds its bands.", "HSE06 with spin–orbit coupling isn't set up here for magnets.", "Spin–orbit coupling, which is left out, may change this gap.", "The remaining notes are on the crystal's structure and ground state.", "r²SCAN+rVV10 can choose the wrong magnetic order, or give one to a crystal that really has none."], "values": {"band_gap_eV": 2.02, "gap_type": "indirect", "least_direct_gap_eV": 2.05, "band_gap_with_spin_orbit_eV": null}, "structure": {"cell": {"a": 4.315, "b": 13.798, "c": 11.635}, "sites": [["La", "4a", 0, 0, 0], ["Mn", "4c", 0, 0.4606, 0.25], ["In", "4c", 0, 0.7517, 0.25], ["Se", "4c", 0, 0.0638, 0.25], ["Se", "8f", 0, 0.3616, 0.0713]], "relaxed_in": "r²SCAN+rVV10", "starting_structure": "a calculated one from the Open Quantum Materials Database"}, "ground_state": {"method": "r²SCAN+rVV10", "program": "dft", "energy_above_hull_meV_per_atom": 118, "band_gap_eV": 1.53, "magnetic_order": "antiferromagnetic"}, "run_times": {"this_property": ["HSE06 single point with band energies (24 atoms, 12 k-points, bands at 8 k-points, spin-polarised): 71 s on 32 vCPUs (AMD EPYC).", "PBEsol+U single point (24 atoms, 4 k-points, spin-polarised): 20 s on 4 vCPUs (Intel Xeon).", "HSE06 single point (24 atoms, 12 k-points, spin-polarised): 32 s on 32 vCPUs (AMD EPYC).", "Together these used 56 vCPU-minutes."]}}